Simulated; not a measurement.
{"formula": "H5As3O10", "space_group": "P-1", "property": "band gap under pressure", "method": {"name": "r²SCAN+rVV10, from cells of slightly less and more volume with the shape and atoms relaxed, at 0 K", "program": "dft", "known_error": "In our tests of r²SCAN on nine mostly stiff crystals without moments, the gap's dE/d ln V was on average 1.0 eV from the measured one and its dE/dP 7 meV per GPa, though a soft crystal's error per GPa can be many times that."}, "notes": ["Its molecules, chains or layers are only weakly bound to one another, so the modulus, and any slope per GPa, is rough.", "The remaining notes are on the crystal's structure and ground state.", "The gap in r²SCAN+rVV10 is typically 20 to 30% too narrow, by our tests."], "values": {"gap_slope_with_pressure_meV_per_GPa": 41.5, "gap_slope_with_log_volume_eV": -1.16, "least_direct_gap_slope_with_log_volume_eV": -1.13, "hydrostatic_bulk_modulus_GPa": 28.0}, "structure": {"cell": {"a": 4.666, "b": 5.645, "c": 7.128, "alpha": 100.49, "beta": 98.02, "gamma": 100.67}, "sites": [["H", "1a", 0, 0, 0], ["H", "2i", 0.2205, 0.6654, 0.8937], ["H", "2i", 0.439, 0.301, 0.3294], ["As", "1f", 0.5, 0, 0.5], ["As", "2i", 0.1079, 0.2591, 0.7727], ["O", "2i", 0.0004, 0.794, 0.021], ["O", "2i", 0.1817, 0.7349, 0.3979], ["O", "2i", 0.3228, 0.5515, 0.8169], ["O", "2i", 0.3097, 0.1987, 0.3945], ["O", "2i", 0.334, 0.0633, 0.7229]], "relaxed_in": "r²SCAN+rVV10", "starting_structure": "a measured one from the Crystallography Open Database"}, "ground_state": {"method": "r²SCAN+rVV10", "program": "dft", "energy_above_hull_meV_per_atom": 0, "band_gap_eV": 4.18, "magnetic_order": "none"}, "notes_on_the_results": {"notes": ["With 2% less and more volume (steps of 0.02 in ln V), and the shape and atoms relaxed, the pressure changes by +0.61 and −0.51 GPa, which is a bulk modulus of 28.0 GPa. Each 1% of volume changes a by 0.13%, b by 0.31% and c by 0.47%, and the angles too.", "The r²SCAN+rVV10 gap changes by +24 meV when squeezed and by −22 meV when stretched, so dE/d ln V is −1.16 eV and dE/dP is 41.5 meV per GPa.", "The least direct gap changes by +24 meV when squeezed and by −21 meV when stretched, so its dE/d ln V is −1.13 eV and its dE/dP is 40.3 meV per GPa."]}, "run_times": {"this_property": ["r²SCAN+rVV10 relaxation in a fixed cell (18 atoms, 240 k-points, 1 step): 4 s on one H100 GPU.", "r²SCAN+rVV10 relaxation in a fixed cell, 10 runs (18 atoms, 240 k-points): from 10 s (4 steps) to 43 s (8 steps) on 16 vCPUs, summing to 4.2 min.", "r²SCAN+rVV10 single point with band energies, 3 runs (18 atoms, 60 k-points, bands at 86 k-points): 5 to 8 s each on 16 vCPUs, summing to 20 s.", "Together these used 73 vCPU-minutes and 4 s of an H100."]}}